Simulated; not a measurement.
{"property": "adsorption energy beyond DFT", "adsorbate": "SiCl4", "adsorbate_name": "silicon tetrachloride", "adsorbate_formula": "Cl4Si", "surface": "bare anatase TiO₂(101)", "series": ["Adsorption of the chlorosilanes on bare anatase TiO₂(101), changing the number of Cl", "Adsorption of the methylchlorosilanes on bare anatase TiO₂(101), changing the number of Cl", "Adsorption of the compounds SiX4 on bare anatase TiO₂(101), changing the ligands", "Adsorption of the compounds MCl4 on bare anatase TiO₂(101), changing the central atom M", "Adsorption of SiCl4 on bare oxides, changing the oxide", "Adsorption of SiCl4 on bare TiO₂ and SrTiO₃, changing the form and face"], "definition": "The energy of the slab with one adsorbate, less those of the relaxed clean slab and the free adsorbate, so that a negative one means binding. It has no zero-point, thermal or spin–orbit term.", "slab": "The slab was cut from the bulk crystal, with 4 corrugated layers, of which the lowest is held. Its back is bare and relaxed. Its cell has 96 O and 48 Ti, and one adsorbate on one side, which is 0.86 per nm².", "structures": "A value beyond DFT is from single points on r²SCAN+rVV10's lattice and structures, and not at its own minimum. The structure with the adsorbate is the lowest found in which it stays whole, from poses that learned potentials proposed. Its Cl is near enough to the surface's Ti for a long or partial bond.", "methods": {"RPA": "Exact exchange and the RPA's correlation on PBEsol's orbitals, with PAW, cutoffs of 570 eV for the orbitals and 200 eV for the response, and the DFT code's own corrections for that cutoff and for the mesh. It takes the whole slab, without spin, in a cell 28 Å high, with the Γ point, and the free adsorbate in a box. rSE adds renormalised single excitations.", "the functionals": "Plane-wave PAW DFT, with a dipole correction and Gaussian smearing of 0.01 eV, extrapolated to none. r²SCAN+rVV10 relaxed the slabs at a cutoff of 570 eV with the Γ point. rev-vdW-DF2, RPBE-D3, HSE06-D3 and ωB97M-V are self-consistent single points on those structures, at 510 eV (570 for ωB97M-V). D3 is the dftd3 library's, with zero damping for RPBE and Becke–Johnson damping for HSE06. The free adsorbate is in a box, at Γ. The DFT code's cutoffs are the middle of a smooth edge, and its single points have its search for lower electronic states. The slab's runs have no spin, and that with the adsorbate was tested for a magnetic state."}, "known_errors": {"beyond DFT": "This sort of face and adsorbate is unchecked against measurements. Against 13 measured energies of small molecules on bare TiO₂, RPA+rSE erred by 0.23 eV (29%) on average, nearly all by binding too strongly, which missed our marks; RPA erred by 0.06 eV (8%) on average, which met our marks; r²SCAN+rVV10 erred by 0.14 eV (18%) in the same cases. rSE can overshoot in bonds to a metal with an empty d shell. In 76 adsorptions on covalent faces, mostly weak ones (with a median of 0.4 eV), correcting a cluster to CCSD(T) moved RPA+rSE by 0.03 eV (6%) on average, and the RPA alone lay 0.09 eV (17%) from the result. In tests of convergence alone, a finer mesh or a higher response cutoff moved the RPA by 0.01 eV (1%) on average.", "the functionals": "Against 25 measured energies of small molecules on bare MgO, TiO₂ and ZnO, r²SCAN+rVV10 passed our check. It missed them by 0.12 eV on average (20% of their mean), always binding too strongly, and changes between like cases by 0.08 eV (23%). The other methods' errors in the energies were 9% in rev-vdW-DF2, 17% in RPBE-D3, 24% in HSE06-D3 and 19% in ωB97M-V. None of those adsorbates had Cl or Si, so this case counts as unchecked. In 76 adsorptions of molecules on silicon and, less often, its oxide and nitride, mostly weak ones, the mean differences from our values corrected to CCSD(T) were 8% (0.05 eV) for r²SCAN+rVV10, 10% for rev-vdW-DF2, 12% for ωB97M-V, 15% for RPBE-D3 and 17% for HSE06-D3. In 70 random cases, two searches that were at least as thorough as this one differed by over 0.05 eV in five (by up to 1.2 eV, or about 50%), and in a sixth only one of them found a minimum with the molecule whole. So a lower structure is missed in a few per cent or more. In 25 cases, 1.3 to 2 times the area moved the energy by 0.02 eV on average (1%), and 0.19 at most. In 27 cases on nine crystalline faces, a slab half as thick again moved it by 0.01 eV on average (1%) and 0.08 at most, but on rutile TiO₂(110) the thickness moved it by up to 0.3 eV (12%)."}, "notes": ["In r²SCAN+rVV10 the search also met a lower product of a reaction, so the whole adsorbate is at best metastable."], "adsorption_energy_eV": {"RPA+rSE": -0.73, "RPA": -0.51, "r²SCAN+rVV10": -0.66, "rev-vdW-DF2": -0.51, "RPBE-D3": -0.52, "HSE06-D3": -0.81, "ωB97M-V": -0.71}, "agreement": "All the methods agree on the sign.", "parts_of_RPA+rSE_eV": {"without_correlation": 0.51, "RPA_correlation": -1.02, "single_excitations": -0.22}, "structure": {"about": "In Å, from the slab's nearest atom, with z along the outward normal.", "cell_ang": [[11.325, 0.0, 0.0], [0.0, 10.247, 0.0], [0.0, 0.0, 34.0]], "adsorbate": ["Si 1.89 -0.51 3.65", "Cl 1.89 1.49 3.58", "Cl 1.89 -1.16 5.56", "Cl 0.21 -1.25 2.76", "Cl 3.57 -1.25 2.76"], "nearest_atoms_of_the_slab": ["Ti 0.00 0.00 0.00", "Ti 3.79 0.00 0.00", "O 1.89 -0.48 0.14", "O 0.00 1.62 0.86", "O 3.78 1.62 0.86", "O -1.89 -0.51 0.20", "O 5.68 -0.51 0.20", "O 1.89 -3.51 0.82", "O 0.00 -1.95 -0.59", "O 3.78 -1.95 -0.59", "O -1.87 -3.51 0.84", "O 5.66 -3.51 0.84"]}, "run_times": ["the RPA on PBEsol's orbitals, in the DFT code, 2 runs (144 to 149 atoms): 79 to 84 s each on one H200.", "the RPA on PBEsol's orbitals, for the free adsorbate, in the DFT code (5 atoms): 21 s on one H100."]}